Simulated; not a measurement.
{"formula": "UCo2", "space_group": "Fd-3m", "property": "phonon-limited electrical resistivity", "method": {"name": "An attempt at harmonic phonons and their coupling to each spin's electrons by linear response in PBEsol, without spin–orbit coupling, and then at the Boltzmann equation with the spins held as they came out, whose result our own script scales to the converged plasma energies", "program": "dft"}, "notes": ["Magnons and disorder of the spins are left out. They add to the resistivity and mix the two spins' currents, the more so the nearer the ordering temperature is, which isn't calculated here. PBEsol treats the f electrons of U as ordinary band electrons, which is wrong where they are nearly localised. Spin–orbit coupling, which mixes the spins, is left out too, and may matter with U.", "These numbers are for spins that are held in order, which can itself make directions differ. If the real crystal orders only below 300 K, or not at all, then at 300 K its current isn't polarised, and any disordered moments may scatter more than the phonons do.", "It's in PBEsol since we don't run r²SCAN's linear response on magnets.", "The remaining notes are on the crystal's structure and ground state.", "r²SCAN puts the magnetic metals Cr, Fe and Co too low in energy beside many of their compounds, so one that has been made can seem unstable, most of all where that element is among its competing phases.", "A partly filled 5f shell has several states in r²SCAN, and a calculation can end in one that is up to 0.1 eV per atom above the lowest, with another gap and another ranking of the magnetic orders. In our tests, r²SCAN's volumes for metals with moments on uranium ran from 4% too small to 7% too large.", "DFT can miss strong correlation in the 5f bands of uranium, so the real states at the Fermi level may be quite different.", "r²SCAN can give a metal moments that are too large, or that the real one lacks, and can choose the wrong order."], "caution": "Some of these results are doubtful; see the notes after them.", "values": {"resistivity_300K_microohm_cm": null}, "structure": {"origin_choice": 2, "cell": {"a": 6.883}, "sites": [["U", "8a", 0.125, 0.125, 0.125], ["Co", "16d", 0.5, 0.5, 0.5]], "relaxed_in": "r²SCAN", "starting_structure": "a measured one from the Crystallography Open Database"}, "ground_state": {"method": "r²SCAN", "program": "dft", "energy_above_hull_meV_per_atom": 10, "magnetic_order": "ferrimagnetic"}, "notes_on_the_results": {"notes": ["No value is given. PBEsol loses or turns 55% of its moments, so the response would be of another state than the ground state's. Either state may be the real one.", "The run's numbers follow all the same. They may be far off.", "The DFT code relaxed the crystal again in PBEsol, starting from the ground state's magnetic order, where its volume is 3.0% smaller. The moments within its atoms' spheres are 61% below the ground state's, and its net moment is 0.60 μB per formula unit, against the ground state's 0.81. Linear response gave its harmonic phonons and their coupling to each spin's electrons, on a mesh that stands for a supercell 12 Å wide.", "With the spins held as they came out, the Boltzmann equation gives a perfect crystal 63.5 μΩ cm from phonons at 300 K. The mean free path, weighted by the current, is 2.40 nm. That is so short that a real crystal's resistivity would begin to saturate.", "Carriers, in PBEsol: those of the majority spin have a plasma energy of 2.00 eV and 0.65 states per eV per atom, with λ = 0.57 and λ_tr = 0.60. Those of the minority have a plasma energy of 2.20 eV and 0.47 states per eV per atom, with λ = 0.38 and λ_tr = 0.42. λ_tr counts each collision by how much it turns the current.", "By Ziman's formula, each spin's conductivity goes as its plasma energy squared over λ_tr. If only phonons scatter, and no collision flips a spin, the current's spin polarisation is then −26%.", "By Drude's formula, the resistivity is scaled from the plasma energies on the Fermi surface's mesh to the converged ones. On half as many points along each axis of that mesh, it differs by 1%. For a spin that carries much of the current, the density of states on the mesh for the Fermi surface is 5% below the converged one, so λ is probably about as much too low. The phonons' own mesh wasn't refined. At q = (0.5, 0.5, 0.5) in the reciprocal axes of the cell that is given, where a distortion would double the primitive cell, the phonons are merely interpolated, so an instability there could be missed.", "The remaining notes are on the crystal's structure and ground state.", "Learned potentials relaxed some other structures of this formula and put them higher, and DFT didn't calculate them, so one may still be lower.", "The ground state's moments on uranium are the spins alone, without the orbital moments that spin–orbit coupling brings. The real moments on uranium, and their order, may be quite different, and in many such metals they vanish."], "on_the_method": {"known_error": "It leaves out magnons and disorder of the spins, and in our tests it gave 0.24 to 0.79 times the measured resistivities of seven magnets that are ordered at 300 K, and Fe's current a polarisation of 21%, against 77% measured in a film (arXiv:2412.20531), but no crystal in those tests has f electrons among its bands. Those runs had passed the checks that this one failed."}}, "run_times": {"this_property": ["PBEsol single point, 2 runs (6 atoms, spin-polarised): 5 s (5×5×5 k-mesh) and 14 s (10×10×10 k-mesh) on 4 vCPUs (Intel Xeon).", "PBEsol relaxation (6 atoms, 8×8×8 k-mesh, spin-polarised, 5 steps): 70 s on 4 vCPUs (Intel Xeon).", "PBEsol DFPT electron–phonon coupling with its ground state and Boltzmann resistivity (6 atoms, 432 k-points, 16-point q-mesh, 8,192-point fine k- and q-mesh, spin-polarised): 37 min on 16 vCPUs (Intel Xeon).", "Together these used 9.9 vCPU-hours."]}}